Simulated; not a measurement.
{"title": "Sb dissolved in Mo₃Si", "series": ["Guests in Mo₃Si, between the sites", "Guests in Mo₃Si, on the Mo site", "Guests in Mo₃Si, on the Si site", "Sb in silicides, between the sites", "Sb in silicides, on a metal's site", "Sb in silicides, on a non-metal's site"], "method": "Plane-wave PAW DFT in our DFT code, in a neutral periodic cell of the ideal crystal, of fixed size, at 0 K, with no zero-point energy or spin–orbit coupling. The learned potential PET-MAD-S 1.6 proposed starting structures, and gives none of the values. r²SCAN relaxed them with quicker settings: a 2×2×2 k-mesh, a smearing of 0.2 eV, coarser grids, larger cores for a host's late metals, and plane waves that fade out around 390 eV. r²SCAN's energies are single points at those structures, on a 5×5×5 mesh (interpolated from a coarser one) with that cutoff at 450 eV and a search for lower electronic and magnetic states, and are extrapolated from a smearing of 0.1 eV to none. PBEsol, RPBE and optB86b-vdW gave single points on the coarse mesh, with spin only where r²SCAN has moments and with those structures stretched to each one's own lattice, and take r²SCAN's correction for the mesh.", "definitions": "A solution energy is that of putting one guest atom in the crystal, and is positive where that costs energy. The guest comes from rhombohedral Sb. A removed host atom goes to a reservoir at either of two limits. Each is where the host meets that pure element (body-centred cubic Mo; diamond-cubic Si) or, if that comes first, where the other element's vacancies cost nothing. Each method has its own limits, which are named as in r²SCAN. These are outer bounds, which ignore antisites, the host's other compounds and any that the guest would form. A relaxation volume is by how much the defect would swell a free crystal, from the cell's pressure. The strain energy is roughly what that swelling would take off the solution energy, and hasn't been taken off. A route's highest saddle includes the making of any vacancy, and so is its activation energy in equilibrium, along its easiest direction. Routes and sites that aren't listed aren't compared, and may be lower.", "known_errors": "These solution energies haven't been checked against measurements. Interstitials' barriers in compounds haven't been checked against measurements. In compounds, activation energies were on average 51% off the measured ones, and 9 of 10 were too high. That misses our mark for the values. In tests, a final mesh 1.6 times as dense moved 9 solution energies by 0.03 eV on average (0.9% of their size, and 0.06 eV at most). Cells of twice the size moved 15 solution energies by 0.05 eV on average (1.4% of their size, and 0.19 eV at most). VASP in our DFT code's place moved 9 solution energies by 0.01 eV on average (0.3% of their size, and 0.03 eV at most).", "doubts": ["Some of these results are doubtful; see the notes after them."], "host": {"name": "Mo₃Si", "structure": "Cr₃Si type (A15)", "space_group": "Pm-3n (223)", "r²SCAN lattice constants, Å": [4.884, 4.884, 4.884], "r²SCAN bulk modulus, GPa": 264, "supercell": "128 sites, at least 13.81 Å from their images", "formation energy, eV per atom": {"r²SCAN": -0.33, "PBEsol": -0.37, "RPBE": -0.31, "optB86b-vdW": -0.31}, "r²SCAN mean Bader charges, e": {"Mo": 0.21, "Si": -0.62}, "r²SCAN chemical potentials, in eV from the pure elements'": {"Mo-rich": {"Mo": 0.0, "Si": -1.32}, "Si-rich": {"Mo": -0.44, "Si": 0.0}}}, "sites": {"on the Mo site": {"solution energy, eV": {"against pure Mo": {"r²SCAN": 3.69, "PBEsol": 3.43, "RPBE": 3.45, "optB86b-vdW": 3.51}, "Mo-rich": {"r²SCAN": 3.69, "PBEsol": 3.43, "RPBE": 3.45, "optB86b-vdW": 3.51}, "Si-rich": {"r²SCAN": 3.25, "PBEsol": 2.93, "RPBE": 3.04, "optB86b-vdW": 3.11}}, "agreement": "r²SCAN, PBEsol, RPBE and optB86b-vdW put its value against pure Mo from 3.43 to 3.69 eV, a spread of 7% of r²SCAN's value.", "in r²SCAN": {"guest's nearest atoms' distances, Å": {"Mo": [2.49, 2.5, 3.01, 3.01, 3.02, 3.02, 3.02, 3.02, 3.03, 3.03], "Si": [2.82, 2.82, 2.82, 2.83]}, "guest's Bader charge, e": -0.07, "guest's Bader volume, Å³": 17.4, "guest's moment, μB": 0.0, "relaxation volume, Å³": 7.4, "those distances in the perfect crystal, Å": {"Mo": [2.44, 2.44, 2.99, 2.99, 2.99, 2.99, 2.99, 2.99, 2.99, 2.99], "Si": [2.73, 2.73, 2.73, 2.73]}, "guest's distance from the site, Å": 0.01, "largest move of a host atom, Å": 0.1, "strain energy of the fixed cell, eV": 0.02, "atoms around the guest (x y z from it, Å)": "Mo 2.49 0.01 0.00; Mo -2.50 0.01 0.00; Si 1.27 -2.52 0.00; Si -1.26 0.01 2.53; Si -1.26 0.01 -2.53; Si 1.27 2.53 0.00; Mo -1.22 -2.46 1.23; Mo -1.22 -2.46 -1.24; Mo -1.22 2.47 1.23; Mo 1.23 -1.23 2.47; Mo -1.22 2.47 -1.24; Mo 1.23 -1.23 -2.47; Mo 1.23 1.24 2.47; Mo 1.23 1.24 -2.47"}}, "on the Si site": {"solution energy, eV": {"against pure Si": {"r²SCAN": 1.96, "PBEsol": 1.97, "RPBE": 1.96, "optB86b-vdW": 1.9}, "Mo-rich": {"r²SCAN": 0.64, "PBEsol": 0.49, "RPBE": 0.73, "optB86b-vdW": 0.68}, "Si-rich": {"r²SCAN": 1.96, "PBEsol": 1.97, "RPBE": 1.96, "optB86b-vdW": 1.9}}, "agreement": "r²SCAN, PBEsol, RPBE and optB86b-vdW put its value against pure Si from 1.90 to 1.97 eV, a spread of 4% of r²SCAN's value.", "in r²SCAN": {"guest's nearest atoms' distances, Å": {"Mo": [2.8, 2.8, 2.8, 2.8, 2.8, 2.8, 2.8, 2.8, 2.8, 2.8, 2.8, 2.8]}, "guest's Bader charge, e": -0.57, "guest's Bader volume, Å³": 18.4, "guest's moment, μB": 0.0, "relaxation volume, Å³": 7.9, "those distances in the perfect crystal, Å": {"Mo": [2.73, 2.73, 2.73, 2.73, 2.73, 2.73, 2.73, 2.73, 2.73, 2.73, 2.73, 2.73]}, "guest's distance from the site, Å": 0.0, "largest move of a host atom, Å": 0.07, "strain energy of the fixed cell, eV": 0.03, "atoms around the guest (x y z from it, Å)": "Mo 1.24 0.00 -2.51; Mo -1.24 0.00 -2.51; Mo -1.24 0.00 2.51; Mo 1.24 0.00 2.51; Mo 0.00 2.51 -1.24; Mo 0.00 2.51 1.24; Mo 0.00 -2.51 1.24; Mo 0.00 -2.51 -1.24; Mo 2.51 1.24 0.00; Mo 2.51 -1.24 0.00; Mo -2.51 1.24 0.00; Mo -2.51 -1.24 0.00"}}, "added, as an interstitial": {"solution energy, eV": {"r²SCAN": 7.83, "PBEsol": 7.59, "RPBE": 7.3, "optB86b-vdW": 7.43}, "agreement": "r²SCAN, PBEsol, RPBE and optB86b-vdW put it from 7.30 to 7.83 eV, a spread of 7% of r²SCAN's value.", "in r²SCAN": {"form": "The guest is on a site of Si, 0.05 Å from its centre. Empty or shared site: Mo (4.4 Å from the guest). An atom of Si (4.1 Å from the guest) lies off the sites, 2.29 Å from an atom of Mo. An atom of Mo (5.0 Å from the guest) lies off the sites, 2.29 Å from an atom of Si.", "guest's nearest atoms' distances, Å": {"Mo": [2.77, 2.78, 2.79, 2.8, 2.8, 2.81, 2.81, 2.81, 2.82, 2.82, 2.83, 2.84]}, "guest's Bader charge, e": -0.57, "guest's Bader volume, Å³": 18.5, "guest's moment, μB": 0.0, "relaxation volume, Å³": 28.4, "atoms around the guest (x y z from it, Å)": "Mo 0.00 -1.24 2.48; Mo 1.32 2.44 -0.13; Mo -2.51 -0.08 1.21; Mo -2.50 -0.03 -1.26; Mo 2.53 -0.04 1.20; Mo 0.01 1.19 -2.54; Mo -1.22 2.53 0.08; Mo 1.23 -2.53 -0.03; Mo -1.23 -2.53 -0.03; Mo 2.52 -0.05 -1.27; Mo 0.01 -1.28 -2.52; Mo 0.06 1.27 2.54", "strain energy of the fixed cell, eV": 0.36}}}, "compared": {"Mo-rich": {"lowest of these sites": {"r²SCAN": "Si site", "PBEsol": "Si site", "RPBE": "Si site", "optB86b-vdW": "Si site"}, "each route's highest saddle over the guest on its lowest site, eV": {"as an interstitial": {"r²SCAN": 10.34, "PBEsol": 10.18, "RPBE": 9.52, "optB86b-vdW": 9.76}, "by Mo vacancies": {"r²SCAN": 6.65, "PBEsol": 6.71, "RPBE": 6.04, "optB86b-vdW": 6.3}}, "lowest of these routes": {"r²SCAN": "by Mo vacancies", "PBEsol": "by Mo vacancies", "RPBE": "by Mo vacancies", "optB86b-vdW": "by Mo vacancies"}}, "Si-rich": {"lowest of these sites": {"r²SCAN": "Si site", "PBEsol": "Si site", "RPBE": "Si site", "optB86b-vdW": "Si site"}, "each route's highest saddle over the guest on its lowest site, eV": {"as an interstitial": {"r²SCAN": 9.02, "PBEsol": 8.7, "RPBE": 8.29, "optB86b-vdW": 8.54}, "by Mo vacancies": {"r²SCAN": 4.45, "PBEsol": 4.24, "RPBE": 4.0, "optB86b-vdW": 4.27}}, "lowest of these routes": {"r²SCAN": "by Mo vacancies", "PBEsol": "by Mo vacancies", "RPBE": "by Mo vacancies", "optB86b-vdW": "by Mo vacancies"}}}, "notes_on_the_results": {"doubts": ["The route by Mo vacancies has doubts, which its own record lists."]}, "run_times": ["r²SCAN relaxation of the perfect supercell, in our DFT code (128 atoms): 153 s on 16 vCPUs (Intel Xeon).", "r²SCAN single points at the full cutoff, on the fine mesh with a search for lower electronic states, and on the coarse mesh, in our DFT code, 8 runs (128 to 129 atoms): 40 to 59 s each on one H100.", "single points in PBEsol, RPBE, optB86b-vdW, in our DFT code, 4 runs (128 to 129 atoms): 12 to 37 s each on one H100.", "relaxations of a reference crystal or molecule in each functional, in our DFT code, 8 runs (1 to 8 atoms): 5 to 57 s each on 8 vCPUs (AMD EPYC).", "a search for single sites' forms with the learned potential PET-MAD-S 1.6, which only proposes structures, 2 runs (128 atoms): 94 to 127 s each on 4 vCPUs (AMD EPYC).", "r²SCAN relaxations of one site, in our DFT code, 2 runs (128 atoms): 147 to 150 s each on 8 vCPUs (AMD EPYC 9755).", "a search for forms and paths with the learned potential PET-MAD-S 1.6, which only proposes structures, 2 runs (129 atoms): 1,822 to 2,721 s each on 8 vCPUs (AMD EPYC, Intel Xeon).", "a stretch of the search for the lowest path, which is many r²SCAN relaxations and elastic bands, in our DFT code (129 atoms): 785 s on one H100."]}